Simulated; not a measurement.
{"step": "Al(C2H5)3Cl* → Al(C2H5)3* + Cl*", "face": "Al₃Ta(110)", "about": "Part of a network of reactions for the thermal atomic layer deposition of Al3Ta on itself. The slab was cut from the crystal at rev-vdW-DF2's lattice (a = 3.846, c = 8.550 Å), and is 8.1 Å thick, with its lowest 57% of atoms held and Al outermost. In rev-vdW-DF2 it had the lowest surface energy of 23 endings of 9 low-index faces that aren't polar, each in its smallest cell, at chemical potentials midway between those of the film's equilibria with its two neighbouring solids. In rev-vdW-DF2's tests of this slab with Cl, CO and an adatom, a finer k-mesh than the energies' moved an energy of adsorption by up to 0.01 eV (0.7%), a wider cell (where the site was the same) by 0.01 eV (0.6%), and more held layers by 0.04 eV (2.3%), where the percentages are of those energies' mean size.", "method": "Plane-wave PAW DFT in our DFT code. rev-vdW-DF2 made the structures and vibrations, from starts that learned potentials proposed, and r²SCAN+rVV10, optB88-vdW and RPBE are single points on those structures. optB88-vdW is close kin to rev-vdW-DF2, so their agreement shows little, and RPBE has no dispersion, so it binds large fragments too weakly. A star marks what is adsorbed. Each fragment is alone in its cell on a clean face, where a film that grows is crowded and rough. Energies are electronic, with no zero-point energy unless they say so. The slab is Al66Ta18, with its lowest 48 atoms held, in a cell of 1.40 nm² by 27.5 Å, with a dipole correction. Its k-mesh is 2×2 shifted for structures and 3×3 for energies, which are extrapolated from a Gaussian smearing of 0.2 eV. Each energy had a search for lower electronic states. rev-vdW-DF2's also tested for a magnet, and the other methods have spin only where it found one. Wavenumbers are with the slab held still, so by the reduced mass the stretch of a bond to one of its atoms is too low, by up to about half where that atom is much the lighter. Reactants and products are each at their lowest found, and apart, from runs that aren't among those timed here. For a metal complex that any cycle doses, a whole silane, H2, O2, O3 and N2O, that is only among the forms in which it lands from the gas. Atoms count as bonded within 1.22 times the sum of their covalent radii plus 0.1 Å, and hollows of different stacking aren't told apart.", "search": "The learned potential PET-MAD began 18 scans and 40 guesses with the bonds half made, and refined the lowest, which it also tried at 24 other places. Another learned potential climbed from 32 copies of the lowest tops. DFT tried 5 of the lowest paths, and a lower one may exist. Moves between sites and conformers are taken to be faster than the step. One calculator jumped between all these structures, which is the likely cause of any warning on its trajectory's energy.", "known_errors": ["Against 15 barriers of small molecules on Ru, Rh, Ir and NiAl, derived from measurements (three are those of functionals that match molecular beams, one of them RPBE), the mean absolute error was 0.41 eV (46% of the mean size) in rev-vdW-DF2, 0.50 (55%) in r²SCAN+rVV10, 0.35 (39%) in optB88-vdW and 0.16 (18%) in RPBE. On average rev-vdW-DF2 put the 7 from the gas 0.56 eV (77%) too low, the 5 splittings on the surface 0.29 eV (31%) too low and the 3 recombinations 0.28 eV (22%) too high. In rev-vdW-DF2, 29 differences between them of over 0.2 eV (0.87 on average) were 58% off, and 86% had the right sign. So rev-vdW-DF2 missed our pass mark (0.2 eV and 25%, with differences under 50% off and 85% right in sign). RPBE met it. Trends between faces are barely tested. No measured case had a halogen, a precursor or a large ligand, or was on Mo or a silicide.", "In all 26 whole reactions that were checked against tabulated enthalpies (of metal halides, carbonyls and RuO₄), all four methods put the way from the gaseous precursor to the film too far uphill, by a mean 1.6 to 1.9 eV a molecule (47% to 57% of the mean size). Their spread doesn't show this error, and how it's shared among the steps is unknown.", "A random 162 steps were searched again on PET-MAD alone, about three times as hard and from another seed. In rev-vdW-DF2 its top was over 0.1 eV lower (about 14% of a typical barrier) in 24, and that much higher in 11. Only 10 of the lower ones were converged saddles that lead to the products, and those were at most 0.5 eV lower.", "As a test of the program alone, VASP made r²SCAN+rVV10 single points on the same structures for 1099 steps of smaller fragments without spin. Its barriers differed from our DFT code's by a mean 0.004 eV (0.6% of their mean size), and by at most 0.03."], "outcome": "The top is a saddle that was converged on DFT's forces, with a negative curvature along its mode. DFT relaxations from its two sides gave the structures before and after it. Those could stop at 0.05 eV/Å, so either may be a shelf and no true minimum.", "top_above_the_reactants_eV": {"rev-vdW-DF2": 0.48, "r²SCAN+rVV10": 0.57, "optB88-vdW": 0.48, "RPBE": 0.41, "range": "0.16 eV, 33% of their mean size (0.09 eV without RPBE)"}, "reaction_energy_eV": {"rev-vdW-DF2": -0.29, "r²SCAN+rVV10": -0.41, "optB88-vdW": -0.12, "RPBE": 0.09, "range": "0.50 eV, 220% of their mean size (0.29 eV without RPBE)", "signs": "differ, but only by RPBE's"}, "rates": {"about": "By transition-state theory, at kT/h over the highest in free energy of the top and the two sides, with no tunnelling, diffusion or count of equivalent paths. Where two fragments meet, a constant is per site, and is to be multiplied by both coverages. The adsorbate's atoms vibrate harmonically on a rigid slab, with imaginary modes and those under 50 cm⁻¹ raised to that, which understates the entropy of what is loosely bound.", "°C": [200, 300, 400], "forward": {"rev-vdW-DF2_zero_point_change_to_the_top_eV": -0.01, "rev-vdW-DF2_prefactor_over_the_top_at_300_°C_per_s": "1.8e+13", "log10_rate_constant_per_s": {"rev-vdW-DF2": [8.2, 9.1, 9.7], "r²SCAN+rVV10": [7.3, 8.4, 9.1], "optB88-vdW": [8.2, 9.1, 9.8], "RPBE": [9.0, 9.8, 10.3], "range": [1.7, 1.4, 1.2], "range_without_RPBE": [0.9, 0.7, 0.7]}}, "backward": {"rev-vdW-DF2_zero_point_change_to_the_top_eV": -0.02, "rev-vdW-DF2_prefactor_over_the_top_at_300_°C_per_s": "2.1e+14", "log10_rate_constant_per_s": {"rev-vdW-DF2": [6.2, 7.7, 8.7], "r²SCAN+rVV10": [4.0, 5.8, 7.1], "optB88-vdW": [8.0, 9.2, 10.0], "RPBE": [11.1, 11.7, 12.1], "range": [7.1, 5.9, 5.0], "range_without_RPBE": [4.0, 3.4, 2.9]}}}, "in_rev-vdW-DF2": {"apart": {"Al(C2H5)3Cl*": "C to 1 Al; Cl to 1 Al", "Al(C2H5)3*": "Al to 2 Al and 1 Ta; C to 1 Al (×2)", "Cl*": "Cl to 2 Al"}, "along_the_path": {"before": {"eV_against_the_top_on_the_structures_mesh": -0.42, "parting_Al1–Cl23_Å": 2.45, "bonded": "Cl to 1 Al"}, "top": {"eV_against_the_top_on_the_structures_mesh": 0.0, "parting_Al1–Cl23_Å": 3.37, "bonded": "Cl to 2 Al"}, "after": {"eV_against_the_top_on_the_structures_mesh": 0.0, "parting_Al1–Cl23_Å": 3.6, "bonded": "Cl to 2 Al"}}, "at_the_top": {"bonds_to_the_slab_Å": {"Cl23–Al(s)": [2.35, 2.6]}, "own_bonds_Å": {"Al1–C2": 1.98, "C2–C5": 1.54, "Al1–C9": 2.01, "C9–C12": 1.54, "Al1–C16": 1.98, "C16–C19": 1.53}, "bader_charge_e": -0.94, "bader_charges_e": {"Al1": 2.21, "C2": -0.67, "C5": 0.03, "C9": -0.66, "C12": 0.03, "C16": -0.68, "C19": 0.04, "Cl23": -0.86}, "work_function_eV": {"clean": 4.01, "with_it": 4.11}, "largest_move_of_a_slab_atom_Å": 0.09, "wavenumbers_cm-1": "32i 23i 18 32 38 47 56 69 83 90 95 101 110 139 187 192 197 221 244 271 309 464 516 582 600 626 673 883 888 893 909 933 936 978 979 1000 1116 1173 1179 1200 1209 1214 1352 1360 1362 1373 1386 1392 1437 1438 1447 1448 1454 1454 2809 2845 2889 2890 2897 2898 2906 2921 2949 2958 2959 2969 2972 2989 2995", "structure_Å": "Al1 0.00 0.00 3.69; C2 -0.32 -1.70 4.64; H3 0.63 -2.17 4.92; H4 -0.82 -1.44 5.60; C5 -1.21 -2.71 3.88; H6 -1.45 -3.60 4.48; H7 -2.17 -2.27 3.57; H8 -0.71 -3.07 2.96; C9 -1.62 0.83 2.85; H10 -1.90 0.19 1.99; H11 -1.30 1.81 2.44; C12 -2.84 1.00 3.77; H13 -3.70 1.45 3.25; H14 -2.61 1.65 4.63; H15 -3.18 0.04 4.18; C16 1.58 1.17 3.84; H17 1.80 1.55 2.82; H18 1.24 2.08 4.38; C19 2.87 0.64 4.48; H20 2.69 0.26 5.50; H21 3.29 -0.20 3.90; H22 3.66 1.41 4.55; Cl23 2.10 -2.10 2.10; Al(s) 0.92 -2.42 0.09; Al(s) 3.67 -2.43 0.06"}}, "run_times": ["a search for a fragment's poses with the learned potential PET-MAD (107 atoms): 1,107 s on 16 vCPUs (AMD EPYC).", "a search for a step's saddles with the learned potential PET-MAD (107 atoms): 1,884 s on 16 vCPUs (AMD EPYC).", "rev-vdW-DF2 search for a saddle and its ends in our DFT code, with the learned potential PET-MAD choosing the steps, 3 runs (107 atoms): 1,038 to 5,465 s each on 16 vCPUs (AMD EPYC, Intel Xeon).", "rev-vdW-DF2 relaxation of a slab in our DFT code (84 atoms): 35 s on 16 vCPUs (AMD EPYC).", "rev-vdW-DF2 single point on a slab in our DFT code, with a search for lower electronic states, 3 runs (84 to 107 atoms): 17 to 522 s each on 16 vCPUs (AMD EPYC, Intel Xeon).", "r²SCAN+rVV10 single point on a slab in our DFT code, with a search for lower electronic states, 2 runs (84 to 107 atoms): 101 to 444 s each on 16 vCPUs (AMD EPYC, Intel Xeon).", "optB88-vdW single point on a slab in our DFT code, with a search for lower electronic states, 2 runs (84 to 107 atoms): 38 to 134 s each on 16 vCPUs (AMD EPYC, Intel Xeon).", "RPBE single point on a slab in our DFT code, with a search for lower electronic states, 2 runs (84 to 107 atoms): 43 to 52 s each on 16 vCPUs (AMD EPYC).", "searches for saddles and their ends with a learned potential, and not DFT (107 atoms): 21 s on one shared H100.", "rev-vdW-DF2 relaxation of a held top in our DFT code, with the learned potential PET-MAD choosing the steps (107 atoms): 84 s on 16 vCPUs (AMD EPYC).", "rev-vdW-DF2 force constants of an adsorbate by finite differences in our DFT code, 4 runs (107 atoms): 610 to 1,177 s each on 16 vCPUs (AMD EPYC, Intel Xeon)."]}